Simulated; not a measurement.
{"formula": "Ca5In4Ga", "space_group": "P4/mmm", "property": "electric field gradients and quadrupole couplings", "method": {"name": "r²SCAN", "program": "dft", "known_error": "In our tests on 74 crystals, 83 quadrupole couplings of various elements lay typically 10% from the measured ones, and within 25% four times in five, though small ones can be far off."}, "notes": ["The gradients are for atoms at rest. Vzz is the tensor's principal value of largest size. A coupling is the size of eQVzz/h, for the isotope's tabulated quadrupole moment Q (Stone, IAEA, INDC(NDS)-0833, 2021). A site's number counts its element's sites in the structure's order.", "Spin–orbit coupling is left out, which can move the gradients at and beside In. In our tests it moved some heavy elements' by next to nothing, and Bi's in Bi₂Se₃ by over half."], "caution": "Some of these results are doubtful; see the notes after them.", "values": {"sites": {"Ca1": {"Vzz_1e21_V_per_m2": -0.02}, "Ca2": {"Vzz_1e21_V_per_m2": -0.09, "asymmetry": 0.0, "isotope": "43Ca", "quadrupole_coupling_size_MHz": 0.09, "highest_NQR_line_MHz": 0.019}, "Ca3": {"Vzz_1e21_V_per_m2": 0.16, "asymmetry": 0.0, "isotope": "43Ca", "quadrupole_coupling_size_MHz": 0.158, "highest_NQR_line_MHz": 0.034}, "In1": {"Vzz_1e21_V_per_m2": -0.95, "asymmetry": 0.0, "isotope": "115In", "quadrupole_coupling_size_MHz": 17.7, "highest_NQR_line_MHz": 2.94}, "In2": {"Vzz_1e21_V_per_m2": -1.16, "asymmetry": 0.0, "isotope": "115In", "quadrupole_coupling_size_MHz": 21.7, "highest_NQR_line_MHz": 3.62}, "Ga": {"Vzz_1e21_V_per_m2": 0.92, "asymmetry": 0.0, "Vzz_axis": "along c", "isotope": "69Ga", "quadrupole_coupling_size_MHz": 3.81, "highest_NQR_line_MHz": 1.91}}}, "structure": {"cell": {"a": 3.769, "c": 19.363}, "sites": [["Ca", "1a", 0, 0, 0], ["Ca", "2g", 0, 0, 0.2042], ["Ca", "2g", 0, 0, 0.4086], ["In", "2h", 0.5, 0.5, 0.1016], ["In", "2h", 0.5, 0.5, 0.3063], ["Ga", "1d", 0.5, 0.5, 0.5]], "relaxed_in": "r²SCAN", "starting_structure": "a calculated one from the Alexandria database"}, "ground_state": {"method": "r²SCAN", "program": "dft", "energy_above_hull_meV_per_atom": 19, "magnetic_order": "none"}, "notes_on_the_results": {"notes": ["At Ga, a coarser mesh of k-points changes the gradient by 16%.", "By Löwdin's projections, Ga's p orbital along the axis of Vzz holds 0.77 electrons, and the two across it 0.78 each on average. These counts move charge from anions to cations, so they compare only between sites with like neighbours, and to about 0.03 electron. In our tests an imbalance of under 0.2 electron followed the gradient poorly.", "At Ca1, Ca2, Ca3, In1 and In2, a coarser mesh of k-points may change the gradient by up to a quarter, or by 0.04 × 10²¹ V/m² where it is small.", "At Ca1 the asymmetry comes out as 0.00, and 43Ca's coupling and highest NQR line as 0.024 and 0.005 MHz. Only Vzz is given as a value, and it shows only that the gradient is near zero, since in a metal so small a one may be mostly the k-mesh's noise."]}, "run_times": {"this_property": ["r²SCAN single point with electric field gradients, 2 runs (10 atoms): 9 s (676 k-points) and 14 s (1,452 k-points) on 16 vCPUs (AMD EPYC).", "r²SCAN single point (10 atoms, 507 k-points): 28 s on 4 vCPUs (AMD EPYC).", "Together these used 8.0 vCPU-minutes."]}}